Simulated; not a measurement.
{"formula": "MgZr2Au2", "space_group": "P4/mbm", "property": "relaxed structure and formation energy", "method": {"name": "r²SCAN", "program": "our DFT code", "known_error": "On alloys and other crystals with few anions or none in our tests, it missed measured formation enthalpies by 0.05 eV per atom and volumes by 1.5% on average. Its competing phases and elements may have used any of our builds. Put on one zero, their energies agreed within 0.13 meV per atom in nine of ten, but about one magnetic run in fifty ended in another state."}, "notes": ["A learned potential took the relaxation's first steps, and DFT finished it. No distortion of lower symmetry was looked for, except any that an order of spins or orbitals brings, so the crystal may be unstable against one.", "The values with spin–orbit coupling rest on a further run, with no atom moved. All the others leave it out. In our tests on six compounds, our DFT code and VASP differed by 0.01 eV per atom on average in the coupling's effect on the formation energy.", "The hull is built from a list of measured and predicted phases of these elements, in the same method. Most of those were relaxed by a learned potential and then loosely by DFT, which in a few left the potential's cell as it was.", "In our tests the cohesive energies of 22 transition metals missed by 0.4 eV per atom on average, and a compound carries its elements' errors in proportion.", "The states at the Fermi level are averaged over about 0.1 eV.", "The formation energy is relative to hcp Mg, ω-Zr (lower in r²SCAN than its usual form) and fcc Au.", "Our list of phases has no other structure of this formula, so none was compared."], "structure": {"cell": {"a": 7.565, "c": 3.589}, "sites": [["Mg", "2a", 0, 0, 0], ["Zr", "4h", 0.1699, 0.6699, 0.5], ["Au", "4g", 0.3684, 0.8684, 0]], "relaxed_in": "r²SCAN", "before_relaxation": {"source": "a calculated one from the Alexandria database", "space_group": "P4/mbm", "cell": {"a": 7.623, "c": 3.602}, "sites": [["Mg", "2a", 0, 0, 0], ["Zr", "4h", 0.1694, 0.6694, 0.5], ["Au", "4g", 0.3682, 0.8682, 0]]}}, "values": {"formation_energy_eV_per_atom": -0.529, "energy_above_hull_meV_per_atom": 17, "cohesive_energy_eV_per_atom": 4.52, "band_gap_eV": 0.0, "states_at_fermi_level_per_eV_per_atom": 0.62, "unenhanced_sommerfeld_coefficient_mJ_per_K2_per_mol_of_atoms": 1.46, "density_g_per_cm3": 9.71, "volume_Å3_per_atom": 20.54, "magnetic_order": "none", "formation_energy_with_spin_orbit_eV_per_atom": -0.575, "band_gap_with_spin_orbit_eV": 0.0, "states_at_fermi_level_with_spin_orbit_per_eV_per_atom": 0.65, "dimensions_of_bonding": 3, "is_polar": false, "nearest_neighbours_Å": {"Zr–Au": 2.78, "Mg–Au": 2.96}, "neighbours": {"Mg": "4 Au at 2.96 Å, 8 Zr at 3.33 Å and 2 Mg at 3.59 Å", "Zr": "6 Au (2 at 2.78 and 4 at 2.92 Å), 4 Mg at 3.33 Å and 3 Zr (2 at 3.59 and 1 at 3.63 Å)", "Au": "6 Zr (2 at 2.78 and 4 at 2.92 Å), 1 Au at 2.82 Å and 2 Mg at 2.96 Å"}, "lowest_mixture_of_other_formulas": [{"formula": "MgZrAu", "space_group": "P6_3/mmc", "share_of_atoms": 0.6, "formation_energy_eV_per_atom": -0.51, "structure_is_by_analogy": true}, {"formula": "ZrAu", "space_group": "P4/nmm", "share_of_atoms": 0.4, "formation_energy_eV_per_atom": -0.599, "structure_is_by_analogy": true}], "energy_above_that_mixture_meV_per_atom": 17}, "notes_on_the_results": {"notes": ["No lower state came from starting with parallel or opposed spins."]}, "run_times": {"relaxation_and_ground_state": ["The learned potential PET-MAD, first guess at the structure, which DFT may not use (10 atoms): 15 s on 4 vCPUs (AMD EPYC).", "Our DFT code, r²SCAN single point, 9 runs (10 atoms): from 7 s (160 k-points, light settings) to 28 s (160 k-points, spin-polarised, light settings) on 4 vCPUs (AMD EPYC), summing to 2.3 min.", "Our DFT code, r²SCAN single point, 3 runs (20 atoms, 96 k-points, spin-polarised, light settings): 14 to 15 s each on 16 vCPUs (AMD EPYC), summing to 43 s.", "Our DFT code, r²SCAN relaxation (10 atoms, 192 k-points, 6 steps): 10 s on 16 vCPUs (AMD EPYC).", "Our DFT code, r²SCAN single point with band energies (10 atoms, 216 k-points, bands at 125 k-points): 11 s on 16 vCPUs (AMD EPYC).", "Our DFT code, r²SCAN single point with density of states (10 atoms, 108 k-points, 864-point k-mesh for the density of states): 35 s on 4 vCPUs (AMD EPYC).", "Our DFT code, r²SCAN+SOC single point with density of states (10 atoms, 108 k-points, 864-point k-mesh for the density of states): 39 s on 16 vCPUs (AMD EPYC).", "Together these used 40 vCPU-minutes."]}}